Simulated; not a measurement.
{"formula": "IrPt5", "space_group": "C2/m", "property": "electric field gradients and quadrupole couplings", "method": {"name": "r²SCAN", "program": "dft", "known_error": "These runs use's own PAW data, which differ from the ground state's."}, "notes": ["The gradients are for atoms at rest. Vzz is the tensor's principal value of largest size. A coupling is the size of eQVzz/h, for the isotope's tabulated quadrupole moment Q (Stone, IAEA, INDC(NDS)-0833, 2021). A site's number counts its element's sites in the structure's order.", "Spin–orbit coupling is left out, which can move the gradients at and beside Ir and Pt. In our tests it moved some heavy elements' by next to nothing, and Bi's in Bi₂Se₃ by over half."], "caution": "Some of these results are doubtful; see the notes after them.", "values": {"sites": {"Ir": {"Vzz_1e21_V_per_m2": -1.98, "asymmetry": 0.38, "Vzz_axis": "at 89° to its shortest bond (to Pt)", "isotope": "191Ir", "quadrupole_coupling_size_MHz": 39.2, "highest_NQR_line_MHz": 20.0}, "Pt1": {"Vzz_1e21_V_per_m2": 1.9, "asymmetry": 0.29}, "Pt2": {"Vzz_1e21_V_per_m2": -2.58, "asymmetry": 0.5}, "Pt3": {"Vzz_1e21_V_per_m2": 5.64, "asymmetry": 0.11}}}, "structure": {"cell": {"a": 9.191, "b": 2.774, "c": 7.856, "beta": 115.17}, "sites": [["Ir", "2a", 0, 0, 0], ["Pt", "2c", 0, 0, 0.5], ["Pt", "4i", 0.3315, 0, 0.6715], ["Pt", "4i", 0.3374, 0, 0.163]], "relaxed_in": "r²SCAN", "starting_structure": "a calculated one from the Alexandria database"}, "ground_state": {"method": "r²SCAN", "program": "dft", "energy_above_hull_meV_per_atom": 40, "magnetic_order": "none"}, "notes_on_the_results": {"notes": ["At Ir, a coarser mesh of k-points changes the gradient by 18%.", "By Löwdin's projections in the DFT code, Ir's d orbitals hold 7.88 electrons, and dxy + dx²−y² − (dxz + dyz)/2 − dz² is −0.07, with z along the axis of Vzz. These counts move charge from anions to cations, so they compare only between sites with like neighbours, and to about 0.03 electron. A positive imbalance makes Vzz more positive, but uneven p orbitals, which aren't counted, often outweigh it.", "The gradient at Pt1, Pt2 and Pt3 is what is left of large parts that cancel.", "The gradient at Ir is less sure than the known error says.", "At Pt1, Pt2 and Pt3, a coarser mesh of k-points may change the gradient by up to a quarter, or by 0.04 × 10²¹ V/m² where it is small.", "We haven't compared a gradient at Pt1, Pt2 and Pt3 with measurement, so the known error doesn't cover it."]}, "run_times": {"this_property": ["r²SCAN single point with electric field gradients (6 atoms, 4,500 k-points): 71 s on 16 vCPUs (Intel Xeon).", "r²SCAN single point with electric field gradients on a coarser k-mesh as a check (6 atoms, 2,304 k-points): 99 s on 4 vCPUs (Intel Xeon).", "r²SCAN single point (6 atoms, 972 k-points): 66 s on 4 vCPUs (Intel Xeon).", "Together these used 30 vCPU-minutes."]}}